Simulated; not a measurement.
{"formula": "MgPd", "space_group": "Pm-3m", "property": "Bader charges", "method": {"name": "r²SCAN, with Bader's analysis of the density", "program": "our DFT code", "known_error": "In our tests on over 100 crystals, our DFT code's and VASP's mean charges of an element differed by 0.01 e in the median, and by about 0.3 e at most, in perchlorates, where our DFT code's match a calculation with all the electrons."}, "notes": ["A Bader charge is not an oxidation state: in a salt it's usually smaller, and in an alloy it also counts how the atoms share the space.", "Our own script averages the atoms' charges, and gives any maximum of the density on a bond between two like atoms of a non-metal or metalloid to those atoms.", "Electrons between the atoms, as in an electride, count as an atom's unless the density has a maximum there."], "values": {"mean_charges_e": {"Mg": 1.58, "Pd": -1.58}, "mean_basin_volumes_Å3": {"Mg": 5.5, "Pd": 25.9}}, "structure": {"cell": {"a": 3.155}, "sites": [["Mg", "1a", 0, 0, 0], ["Pd", "1b", 0.5, 0.5, 0.5]], "relaxed_in": "r²SCAN", "starting_structure": "a measured one from the Crystallography Open Database"}, "ground_state": {"method": "r²SCAN", "program": "our DFT code", "energy_above_hull_meV_per_atom": 0, "magnetic_order": "none"}, "run_times": {"this_property": ["Our DFT code, r²SCAN single point with Bader charges (2 atoms, 6,912 k-points): 6 s on 4 vCPUs (Intel Xeon)."]}}